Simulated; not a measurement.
{"formula": "Ti4Nb3Mo4", "space_group": "C2/m", "property": "optical response and colour of a metal", "method": {"name": "r²SCAN", "program": "dft", "known_error": "In our tests on 21 metals, its reflectance near 633 nm missed the measured one by 4 percentage points in the median, but by 19 to 28 in copper, TiN and AuAl₂, and in an earlier test by 38 in VN."}, "notes": ["The spectrum is that of independent particles, without local fields or spin–orbit coupling. The free electrons' damping isn't calculated, but taken as 0.1 eV. The transitions between bands are smeared by 0.1 eV, and their lifetimes, which would smooth peaks and dips, are left out.", "A reflectance is a flat surface's at normal incidence, and the colour is that of its mirror reflection in daylight. They and ε are means over polarisations. The film is free-standing and has that mean ε, and the sunlight is AM1.5G. The sphere is far smaller than the wavelength, and a value for a range is a mean over photon energy.", "The lowest plasmon is taken as the first energy at which ε₁ rises through zero with an ε₂ under 2, or under 5 if that zero is sharp. The strongest peak of energy loss can lie far higher. Over 8 eV ε₁ often grazes zero, so the plasmon can be many eV wide, and another zero could have counted. Its energy hasn't been tested against measurement."], "values": {"unscreened_plasma_energy_of_free_electrons_eV": 3.99, "least_unscreened_plasma_energy_over_polarisations_eV": 3.27, "polarisation_of_plasmon_and_onset": "in the direction in which the crystal conducts best", "lowest_plasmon_eV": 10.36, "interband_onset_eV": null, "reflectance_percent": {"450 nm": 55, "550 nm": 57, "633 nm": 61, "650 nm": 62}, "permittivity_at_633_nm": {"ε1": -5.1, "ε2": 24}, "interband_ε2": {"0.5 eV": 164, "0.75 eV": 87, "1 eV": 52, "1.25 eV": 38, "1.5 eV": 29, "2 eV": 23, "3 eV": 20, "5 eV": 14}, "plasmonic_quality_−ε1/ε2_at_633_nm": 0.22, "colour_CIELAB": {"L*": 80, "a*": 2, "b*": 3, "C*": 3}, "sunlight_absorbed_by_an_opaque_piece_percent": 34, "daylight_through_a_10_nm_film_percent": 19, "width_of_hyperbolic_range_eV": 0.0, "absorption_of_a_small_sphere_in_water_um2_per_um3": {"400 to 700 nm": 12, "700 to 1350 nm": 3.8}, "mean_interband_ε2_from_800_to_2500_nm": 65}, "structure": {"cell": {"a": 28.851, "b": 4.442, "c": 2.849, "beta": 94.31}, "sites": [["Ti", "4i", 0.0911, 0, 0.6834], ["Ti", "4i", 0.2724, 0, 0.2254], ["Nb", "2a", 0, 0, 0], ["Nb", "4i", 0.3627, 0, 0.8837], ["Mo", "4i", 0.1821, 0, 0.4326], ["Mo", "4i", 0.4545, 0, 0.6457]], "relaxed_in": "r²SCAN", "starting_structure": "a calculated one from the Alexandria database"}, "ground_state": {"method": "r²SCAN", "program": "dft", "energy_above_hull_meV_per_atom": 34, "magnetic_order": "none"}, "notes_on_the_results": {"notes": ["The free electrons' plasma energy is 3.99 eV (5.0 at 4° from c, 3.4 nearly perpendicular to the bc plane and 3.3 along b). The plasmon is given for light polarised in the direction in which the crystal conducts best. With the transitions between bands, the lowest plasmon lies at 10.36 eV, where that polarisation's ε₁ rises through zero and ε₂, with the free electrons' part, is 0.99.", "For light polarised in the direction in which the crystal conducts best, the ε₂ of the transitions between bands is already over 1 at 0.3 eV, the lowest energy that is looked at, so no onset is given. A clear window, in which it stays under 1 just above the plasmon, is looked for only where the plasmon lies under 5 eV.", "The absorption of a small sphere of it in water has no strong, clear peak between 0.5 and 5 eV, but rises to 31 μm² per μm³ by 5 eV. The sphere's plasmon needs ε₁ near −3.5 and a small ε₂.", "From 3.08 eV to 3.83 eV, ε₁ is negative for one polarisation and positive for another, and that is the widest of several such stretches. But to count as hyperbolic it has to be larger in size than ε₂ in both, and no such range is 0.05 eV wide. Within that stretch it comes nearest at 3.26 eV, where ε is −1.0 + 18i perpendicular to the ab plane and 1.1 + 19i along b."]}, "run_times": {"this_property": ["r²SCAN single point with independent-particle optics (11 atoms, 336 k-points, 168-point k-mesh for the optics, 184 bands, k·p interpolation between the k-points): 57 s on 16 vCPUs (AMD EPYC)."]}}